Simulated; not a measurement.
{"material": "amorphous Zr₀.₆Si₀.₄O₂ on monolayer WS₂", "family": "amorphous insulators on monolayer channels", "design": {"channel": "WS2", "host": "Zr", "guest": "Si", "share": 0.4, "nitrogen": 0}, "what": "one periodic stack of amorphous Zr₀.₆Si₀.₄O₂ and monolayer WS₂, with two interfaces", "formula": "W12Zr24H8O84S24Si16", "method": "A stack is periodic, with one perfect trigonal prismatic sheet of 12 formula units between the two faces of a film of the insulator. The film was melted and quenched alone by the learned potential PET-MAD, with every mass set to 25 u, and four hydrogens on each face, which extra anions balance (two H₂O in an oxide). Restraints kept it within 21 Å, the anions apart, and each hydrogen on an anion near its face. That potential, with D3's dispersion, laid the sheet on the film and set the stack's height. Then r²SCAN+rVV10 relaxed its atoms for up to about eight steps at Γ, and r²SCAN at one other k-point lined up the sheet and the film's middle by the potentials at their atoms. The insulator's edges are medians over 6 cells of the glass alone, which PET-MAD quenched and r²SCAN relaxed. They are from PBE0 with 1/ε∞ of exact exchange, in one snapshot of PET-MAD's zero-point and 300 K vibrations. The sheet is cut from the 2H crystal, as r²SCAN+rVV10 relaxes that. Its edges are the free sheet's in HSE06, each moved as spin–orbit coupling moves r²SCAN's. The code is our DFT code, but for the crystal, the spin–orbit shifts and the glass's ε∞, which are VASP's.", "check_against_measurements": {"summary": "This method failed its check, against 20 barriers for holes by photoemission on MoS₂ and WS₂ of one or more layers. A change of insulator was 1.31 eV off (root mean square), where 0.5 was allowed and predicting no change gives 1.28. The values were 1.0 eV off, and the worst, one each of TiO₂ and ZnO, 2.5 eV. Three changes of channel on silica were 0.95 eV off, against 0.57. Six conduction edges by internal photoemission were from 0.4 eV too low to 1.4 eV too high. These figures are from before hydrogen was tethered to the anions in the melt. The channel's gap, which the barrier for electrons subtracts, is unchecked, as are the density, the permittivity and the bonds.", "properties": {}}, "caveats": ["The barriers rest on the dipoles of the film's faces, which the potential and the assumed amount of hydrogen set, and the standard errors leave that out. The potential feels no long-range field, and nothing keeps a film unpolarised. So a stack's barriers are for the film's middle, between faces whose own can differ by 2 eV. An insulator that is grown on a sheet may meet it quite differently, and its screening of the sheet's gap isn't included.", "A stack has a gap if r²SCAN gives it over 0.3 eV at its one k-point. The others are averaged in, and the mean is unsound if they are the majority.", "By our own rule, a cell is partly crystallised if its cations' strongest Bragg peak is over half a perfect crystal's. Glassy ones have 0.15 to 0.4 of it, and some lie between.", "The hybrid's gaps of these glasses can miss those of real films by about 2 eV either way. Silica's is 9.9 eV against a measured 8.9 (Afanas'ev and Stesmans, 2000).", "The quick quench leaves defects in some films, such as molecules of water, or silicon with under four anions."], "against_photoemission": "This very pair wasn't compared. In the check's ZrO₂ on monolayer WS₂, the barrier for holes is 0.57 eV below one group's measured value. This design may miss by another amount.", "this_stack": {"electron_barrier_ev": 0.712, "hole_barrier_ev": 3.926, "r2scan_gap_at_one_k_point_ev": 2.227}, "mean_of_all_stacks": {"electron_barrier_ev": 1.64, "hole_barrier_ev": 2.997, "percent_with_a_gap": 100.0}, "partly_crystallised": false, "strongest_bragg_peak_of_the_cations": 0.219, "closest_pair_across_without_hydrogen": {"atoms": "S–O", "angstrom": 3.03}, "hydrogens_on_no_anion": 0, "oxygens_with_two_or_more_hydrogens": 1, "silicons_with_under_four_anions": 0, "quench_ps": 14.1, "structure_from_learned_potential": {"lattice_angstrom": [[10.97, 0.0, 0.0], [-5.485, 9.5, 0.0], [0.0, 0.0, 27.104]], "sites_fractional": [["W", 0.1686, 0.6883, 0.0622], ["S", 0.8347, 0.3543, 0.0047], ["S", 0.8357, 0.3555, 0.1199], ["W", 0.3353, 0.0219, 0.0627], ["S", 0.0026, 0.6885, 0.0042], ["S", 0.0023, 0.6892, 0.1197], ["W", 0.1689, 0.1886, 0.0625], ["S", 0.8352, 0.8552, 0.0044], ["S", 0.8363, 0.8555, 0.1194], ["W", 0.3348, 0.5212, 0.0625], ["S", 0.0022, 0.1884, 0.0046], ["S", 0.0017, 0.1885, 0.1199], ["W", 0.5018, 0.8557, 0.0623], ["S", 0.1696, 0.522, 0.0045], ["S", 0.1689, 0.5221, 0.1199], ["W", 0.5023, 0.356, 0.0633], ["S", 0.1706, 0.023, 0.0046], ["S", 0.1684, 0.0218, 0.12], ["W", 0.6699, 0.6885, 0.0623], ["S", 0.3364, 0.3554, 0.0051], ["S", 0.3353, 0.3559, 0.1204], ["W", 0.8355, 0.0218, 0.0622], ["S", 0.5024, 0.688, 0.0051], ["S", 0.5025, 0.6895, 0.1193], ["W", 0.6689, 0.1885, 0.0627], ["S", 0.3355, 0.8561, 0.005], ["S", 0.3356, 0.8551, 0.1201], ["W", 0.8361, 0.5221, 0.0621], ["S", 0.5024, 0.1905, 0.0064], ["S", 0.5023, 0.1882, 0.1206], ["W", 0.0028, 0.8554, 0.0618], ["S", 0.6679, 0.5209, 0.0049], ["S", 0.6704, 0.5231, 0.12], ["W", 0.0025, 0.3555, 0.0622], ["S", 0.6684, 0.0222, 0.0048], ["S", 0.6687, 0.0213, 0.1199], ["Zr", 0.0751, 0.9636, 0.5315], ["O", 0.0411, 0.0379, 0.2631], ["O", 0.8137, 0.5016, 0.4456], ["O", 0.0316, 0.2599, 0.5181], ["O", 0.1497, 0.3703, 0.7033], ["O", 0.3435, 0.5817, 0.286], ["O", 0.276, 0.1853, 0.6331], ["Si", 0.1373, 0.6544, 0.3546], ["Si", 0.4858, 0.0601, 0.715], ["O", 0.4419, 0.4286, 0.7468], ["Zr", 0.2963, 0.24, 0.4688], ["Si", 0.4777, 0.8093, 0.843], ["Zr", 0.6226, 0.0225, 0.3448], ["O", 0.9112, 0.439, 0.5336], ["O", 0.4541, 0.4104, 0.3216], ["O", 0.285, 0.898, 0.6426], ["O", 0.1166, 0.5165, 0.8593], ["O", 0.241, 0.5991, 0.3801], ["O", 0.9642, 0.9928, 0.6614], ["Si", 0.6084, 0.0996, 0.5535], ["Zr", 0.0618, 0.421, 0.5629], ["O", 0.0128, 0.2621, 0.621], ["O", 0.4771, 0.5791, 0.3878], ["O", 0.3444, 0.7764, 0.4713], ["Zr", 0.7096, 0.3343, 0.6988], ["O", 0.3812, 0.7259, 0.6294], ["O", 0.4898, 0.0684, 0.9139], ["O", 0.6127, 0.2511, 0.8401], ["Zr", 0.4359, 0.2915, 0.587], ["O", 0.0068, 0.9749, 0.3526], ["O", 0.5505, 0.1344, 0.3178], ["O", 0.6441, 0.0772, 0.4967], ["Zr", 0.8706, 0.5868, 0.511], ["O", 0.7982, 0.7193, 0.7579], ["O", 0.345, 0.9571, 0.7441], ["O", 0.0545, 0.7902, 0.6934], ["O", 0.1191, 0.7679, 0.3873], ["O", 0.986, 0.518, 0.345], ["Zr", 0.9581, 0.6699, 0.7524], ["Zr", 0.8412, 0.3988, 0.3947], ["O", 0.3427, 0.0454, 0.8333], ["O", 0.6161, 0.9617, 0.8335], ["O", 0.8209, 0.0071, 0.7522], ["Zr", 0.2999, 0.4496, 0.3427], ["O", 0.4946, 0.6548, 0.4796], ["O", 0.2568, 0.5078, 0.539], ["Zr", 0.0942, 0.7081, 0.6229], ["Si", 0.0195, 0.2628, 0.4589], ["Si", 0.2788, 0.9054, 0.7996], ["O", 0.1752, 0.3052, 0.4357], ["O", 0.5301, 0.9787, 0.6749], ["O", 0.4429, 0.4099, 0.5235], ["O", 0.4205, 0.2597, 0.8964], ["Si", 0.1238, 0.0977, 0.3153], ["O", 0.7145, 0.8641, 0.2227], ["O", 0.7425, 0.1377, 0.5866], ["O", 0.8573, 0.545, 0.6831], ["Zr", 0.3639, 0.7098, 0.5369], ["O", 0.6292, 0.1433, 0.7481], ["O", 0.1112, 0.8182, 0.7952], ["O", 0.8924, 0.6244, 0.5923], ["O", 0.6231, 0.5022, 0.8379], ["O", 0.2705, 0.1484, 0.5372], ["O", 0.4937, 0.1956, 0.6885], ["O", 0.4217, 0.2405, 0.4184], ["O", 0.726, 0.6741, 0.6491], ["O", 0.545, 0.5769, 0.2179], ["O", 0.4989, 0.6849, 0.8224], ["Si", 0.424, 0.8897, 0.6311], ["O", 0.1316, 0.0389, 0.4561], ["O", 0.8683, 0.292, 0.6943], ["O", 0.0072, 0.786, 0.4893], ["O", 0.7405, 0.7091, 0.3042], ["O", 0.9084, 0.9747, 0.5493], ["O", 0.7003, 0.6035, 0.5208], ["O", 0.6211, 0.9245, 0.4174], ["O", 0.4496, 0.8428, 0.2455], ["O", 0.4664, 0.8154, 0.3412], ["Zr", 0.8394, 0.9102, 0.2812], ["O", 0.7215, 0.4315, 0.7633], ["O", 0.6776, 0.4141, 0.3582], ["Zr", 0.6604, 0.5894, 0.3618], ["Zr", 0.7579, 0.1102, 0.7916], ["Zr", 0.0151, 0.8606, 0.4117], ["O", 0.2175, 0.7289, 0.3028], ["Si", 0.7008, 0.4166, 0.8239], ["Si", 0.72, 0.0726, 0.4465], ["Zr", 0.8601, 0.0491, 0.6058], ["O", 0.3378, 0.8043, 0.8198], ["O", 0.0669, 0.5055, 0.6398], ["Si", 0.0239, 0.3587, 0.6699], ["Si", 0.5468, 0.5837, 0.5208], ["O", 0.862, 0.4901, 0.8441], ["Zr", 0.5284, 0.6629, 0.6438], ["O", 0.9115, 0.2863, 0.8187], ["O", 0.5333, 0.6721, 0.5672], ["O", 0.8803, 0.1039, 0.4478], ["O", 0.8113, 0.7315, 0.405], ["O", 0.0907, 0.8887, 0.5959], ["Zr", 0.5807, 0.5987, 0.7798], ["Zr", 0.2978, 0.3156, 0.6977], ["O", 0.6509, 0.4032, 0.6297], ["Si", 0.9842, 0.4558, 0.8223], ["Zr", 0.7928, 0.8592, 0.7049], ["Si", 0.3676, 0.74, 0.2912], ["Si", 0.7762, 0.5653, 0.6354], ["O", 0.5395, 0.1972, 0.5597], ["Si", 0.4642, 0.1538, 0.8706], ["O", 0.71, 0.1754, 0.4035], ["O", 0.2014, 0.1235, 0.7249], ["Zr", 0.4353, 0.728, 0.4188], ["O", 0.782, 0.0369, 0.311], ["O", 0.4281, 0.4514, 0.6375], ["O", 0.1512, 0.2561, 0.3271], ["O", 0.4437, 0.795, 0.9023], ["O", 0.9783, 0.3704, 0.435], ["Zr", 0.1531, 0.9965, 0.6683], ["Zr", 0.4642, 0.2417, 0.3461], ["O", 0.5763, 0.7165, 0.7172], ["O", 0.6983, 0.8894, 0.6418], ["O", 0.0212, 0.5321, 0.7687], ["O", 0.4825, 0.9378, 0.5736], ["O", 0.169, 0.6803, 0.5612], ["O", 0.2724, 0.1039, 0.3217], ["H", 0.5985, 0.5678, 0.2445], ["H", 0.5394, 0.8535, 0.2343], ["H", 0.6591, 0.7644, 0.2133], ["H", 0.4614, 0.5645, 0.2347], ["H", 0.4731, 0.9729, 0.9111], ["H", 0.1884, 0.6131, 0.8535], ["H", 0.4841, 0.7543, 0.9237], ["H", 0.4643, 0.3533, 0.8823]]}, "structure_after_r2scan": {"lattice_angstrom": [[10.97, 0.0, 0.0], [-5.485, 9.5, 0.0], [0.0, 0.0, 27.104]], "sites_fractional": [["W", 0.1816, 0.7143, 0.067], ["S", 0.8477, 0.3809, 0.009], ["S", 0.8485, 0.3814, 0.1248], ["W", 0.3484, 0.0485, 0.067], ["S", 0.0152, 0.714, 0.0088], ["S", 0.015, 0.7149, 0.1247], ["W", 0.1813, 0.2142, 0.0666], ["S", 0.8483, 0.8813, 0.0088], ["S", 0.8502, 0.8819, 0.1244], ["W", 0.3469, 0.5468, 0.0668], ["S", 0.0144, 0.2144, 0.0088], ["S", 0.0149, 0.2143, 0.1247], ["W", 0.5147, 0.882, 0.0669], ["S", 0.1811, 0.5478, 0.0088], ["S", 0.1813, 0.5475, 0.125], ["W", 0.5148, 0.3819, 0.0675], ["S", 0.1825, 0.0482, 0.0086], ["S", 0.1813, 0.0479, 0.1247], ["W", 0.6825, 0.7148, 0.0671], ["S", 0.3486, 0.3811, 0.0089], ["S", 0.3465, 0.3801, 0.1247], ["W", 0.848, 0.0478, 0.0668], ["S", 0.5152, 0.7142, 0.0096], ["S", 0.5136, 0.7143, 0.124], ["W", 0.6814, 0.2147, 0.0671], ["S", 0.3475, 0.8813, 0.0094], ["S", 0.348, 0.8815, 0.125], ["W", 0.8483, 0.5479, 0.0669], ["S", 0.5153, 0.2164, 0.0097], ["S", 0.5149, 0.2148, 0.1253], ["W", 0.0156, 0.8815, 0.0664], ["S", 0.6813, 0.5477, 0.0091], ["S", 0.6827, 0.5487, 0.125], ["W", 0.0148, 0.3812, 0.0668], ["S", 0.6814, 0.0482, 0.009], ["S", 0.6815, 0.0477, 0.125], ["Zr", 0.0713, 0.9631, 0.5303], ["O", 0.0219, 0.0189, 0.2615], ["O", 0.8067, 0.4967, 0.4448], ["O", 0.0701, 0.2717, 0.5051], ["O", 0.162, 0.3543, 0.6963], ["O", 0.3219, 0.5718, 0.2898], ["O", 0.2928, 0.1716, 0.6327], ["Si", 0.1243, 0.6577, 0.3552], ["Si", 0.4921, 0.0604, 0.7164], ["O", 0.4448, 0.4208, 0.749], ["Zr", 0.2773, 0.2465, 0.4688], ["Si", 0.4778, 0.7985, 0.8458], ["Zr", 0.6079, 0.0156, 0.3406], ["O", 0.9231, 0.4347, 0.5275], ["O", 0.4299, 0.3991, 0.3253], ["O", 0.2811, 0.8886, 0.6389], ["O", 0.1271, 0.5026, 0.8566], ["O", 0.2246, 0.6014, 0.3825], ["O", 0.9623, 0.9862, 0.6605], ["Si", 0.6101, 0.0988, 0.5497], ["Zr", 0.0705, 0.4138, 0.5576], ["O", 0.0191, 0.2532, 0.614], ["O", 0.4566, 0.5709, 0.39], ["O", 0.3435, 0.7763, 0.4726], ["Zr", 0.7213, 0.3246, 0.6973], ["O", 0.3912, 0.7303, 0.6283], ["O", 0.4928, 0.0667, 0.9134], ["O", 0.6212, 0.2424, 0.8382], ["Zr", 0.4373, 0.2901, 0.5832], ["O", 0.9852, 0.9734, 0.3526], ["O", 0.5292, 0.1264, 0.3182], ["O", 0.6446, 0.0777, 0.4929], ["Zr", 0.8754, 0.5836, 0.5088], ["O", 0.8023, 0.7076, 0.7563], ["O", 0.3549, 0.9405, 0.7426], ["O", 0.0566, 0.7808, 0.6914], ["O", 0.1043, 0.7722, 0.3869], ["O", 0.9722, 0.5228, 0.3438], ["Zr", 0.9629, 0.6588, 0.7511], ["Zr", 0.8261, 0.3958, 0.3911], ["O", 0.3519, 0.0366, 0.8301], ["O", 0.615, 0.9527, 0.8368], ["O", 0.8184, 0.9894, 0.7546], ["Zr", 0.2711, 0.4332, 0.346], ["O", 0.5017, 0.6635, 0.4802], ["O", 0.27, 0.5085, 0.5409], ["Zr", 0.0928, 0.6955, 0.6207], ["Si", 0.0196, 0.2647, 0.4482], ["Si", 0.285, 0.8933, 0.7982], ["O", 0.1704, 0.3089, 0.4192], ["O", 0.5348, 0.9996, 0.6682], ["O", 0.4431, 0.4115, 0.5204], ["O", 0.4205, 0.2534, 0.8901], ["Si", 0.1015, 0.0896, 0.3132], ["O", 0.6851, 0.8304, 0.2211], ["O", 0.7443, 0.1349, 0.5829], ["O", 0.8628, 0.5349, 0.6807], ["Zr", 0.3728, 0.711, 0.5368], ["O", 0.6421, 0.1305, 0.7462], ["O", 0.117, 0.8085, 0.7928], ["O", 0.8904, 0.6071, 0.5903], ["O", 0.6371, 0.4963, 0.8355], ["O", 0.2636, 0.151, 0.5363], ["O", 0.4988, 0.2047, 0.6994], ["O", 0.4032, 0.2372, 0.4211], ["O", 0.7266, 0.6632, 0.648], ["O", 0.509, 0.5487, 0.221], ["O", 0.507, 0.6784, 0.8249], ["Si", 0.4263, 0.8922, 0.6284], ["O", 0.1139, 0.0435, 0.456], ["O", 0.8794, 0.2805, 0.6885], ["O", 0.0009, 0.786, 0.4879], ["O", 0.7191, 0.7017, 0.3066], ["O", 0.9055, 0.9768, 0.549], ["O", 0.7028, 0.5974, 0.5208], ["O", 0.6158, 0.9212, 0.4141], ["O", 0.4423, 0.8382, 0.2488], ["O", 0.4505, 0.8092, 0.3428], ["Zr", 0.8178, 0.8951, 0.2769], ["O", 0.738, 0.4229, 0.7618], ["O", 0.6579, 0.4062, 0.3584], ["Zr", 0.6386, 0.5808, 0.3629], ["Zr", 0.7602, 0.0963, 0.7947], ["Zr", 0.9953, 0.8608, 0.4108], ["O", 0.206, 0.7305, 0.3035], ["Si", 0.7124, 0.4078, 0.8223], ["Si", 0.7161, 0.0707, 0.4417], ["Zr", 0.8532, 0.0409, 0.6069], ["O", 0.34, 0.7906, 0.8196], ["O", 0.0772, 0.4963, 0.6355], ["Si", 0.036, 0.3484, 0.6644], ["Si", 0.552, 0.5852, 0.5196], ["O", 0.8738, 0.4822, 0.8424], ["Zr", 0.5286, 0.6546, 0.6439], ["O", 0.9194, 0.277, 0.8157], ["O", 0.5418, 0.6711, 0.5677], ["O", 0.8778, 0.1051, 0.4433], ["O", 0.7934, 0.7236, 0.4062], ["O", 0.0818, 0.8759, 0.5931], ["Zr", 0.585, 0.5923, 0.7811], ["Zr", 0.3137, 0.3006, 0.698], ["O", 0.6508, 0.3895, 0.6296], ["Si", 0.9945, 0.4467, 0.82], ["Zr", 0.7944, 0.8486, 0.7053], ["Si", 0.3518, 0.7316, 0.2926], ["Si", 0.7752, 0.5527, 0.6341], ["O", 0.5414, 0.1968, 0.5556], ["Si", 0.4692, 0.1477, 0.8684], ["O", 0.7033, 0.171, 0.3987], ["O", 0.202, 0.1065, 0.7228], ["Zr", 0.4262, 0.7262, 0.4178], ["O", 0.7621, 0.0262, 0.3045], ["O", 0.4321, 0.4424, 0.6357], ["O", 0.1267, 0.249, 0.3196], ["O", 0.434, 0.7804, 0.9038], ["O", 0.9697, 0.3692, 0.429], ["Zr", 0.1487, 0.9842, 0.6647], ["Zr", 0.4422, 0.2312, 0.3485], ["O", 0.5789, 0.7054, 0.7173], ["O", 0.6945, 0.8809, 0.644], ["O", 0.03, 0.5234, 0.7661], ["O", 0.4839, 0.9376, 0.5705], ["O", 0.1714, 0.6732, 0.5592], ["O", 0.2502, 0.0979, 0.324], ["H", 0.557, 0.5189, 0.2435], ["H", 0.5211, 0.8341, 0.2332], ["H", 0.6257, 0.7274, 0.2166], ["H", 0.4292, 0.5384, 0.2402], ["H", 0.4683, 0.9687, 0.9128], ["H", 0.1895, 0.6029, 0.8585], ["H", 0.4794, 0.7522, 0.9282], ["H", 0.4685, 0.3497, 0.8789]]}, "definitions": "The barrier for holes is the channel's valence edge less the insulator's, and that for electrons is the insulator's conduction edge less the channel's. By our own rule, the glass's valence edge passes over one filled level for every 20 anions, which in oxides usually puts it 0.2 to 0.7 eV under the highest, and with nitrogen can put it further. Its conduction edge passes over up to as many empty levels that are spread over fewer than ten atoms.", "run_times": ["r²SCAN and HSE06 on the channel in our DFT code, 2 runs (3 to 12 atoms): 22 to 28 s each on 16 vCPUs (AMD EPYC, Intel Xeon).", "melt, quench and vibrations of the glass with PET-MAD, 6 runs (105 atoms): 1,181 to 1,304 s each on 4 vCPUs (Intel Xeon).", "r²SCAN relaxation of the glass in our DFT code, 6 runs (105 atoms): 92 to 478 s each on 16 vCPUs (AMD EPYC, Intel Xeon).", "levels of the glass in our DFT code, once with HSE06 and twice with dielectric-dependent PBE0, 6 runs (105 atoms): 206 to 408 s each on 16 vCPUs (AMD EPYC, Intel Xeon).", "melt and quench of the film with PET-MAD, 16 runs (132 atoms): 2,262 to 4,418 s each on 4 vCPUs (AMD EPYC).", "relaxation of the sheet on the film with PET-MAD and D3, 16 runs (168 atoms): 488 to 730 s each on 4 vCPUs (AMD EPYC).", "r²SCAN+rVV10 relaxation of the stack in our DFT code, 16 runs (168 atoms): 62 to 149 s each on 16 vCPUs (AMD EPYC)."]}